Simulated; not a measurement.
{"formula": "Pd3Cu4Au", "space_group": "P4/mmm", "property": "electric field gradients and quadrupole couplings", "method": {"name": "r²SCAN", "program": "our DFT code", "known_error": "These runs use's own PAW data, which differ from the ground state's."}, "notes": ["The gradients are for atoms at rest. Vzz is the tensor's principal value of largest size. A coupling is the size of eQVzz/h, for the isotope's tabulated quadrupole moment Q (Stone, IAEA, INDC(NDS)-0833, 2021). A site's number counts its element's sites in the structure's order.", "Spin–orbit coupling is left out, which can move the gradients at and beside Au. In our tests it moved some heavy elements' by next to nothing, and Bi's in Bi₂Se₃ by over half."], "values": {"sites": {"Pd1": {"Vzz_1e21_V_per_m2": null}, "Pd2": {"Vzz_1e21_V_per_m2": 0.41, "asymmetry": 0.0, "isotope": "105Pd", "quadrupole_coupling_size_MHz": 6.52, "highest_NQR_line_MHz": 1.95}, "Cu1": {"Vzz_1e21_V_per_m2": 0.12, "asymmetry": 0.0, "isotope": "63Cu", "quadrupole_coupling_size_MHz": 0.631, "highest_NQR_line_MHz": 0.316}, "Cu2": {"Vzz_1e21_V_per_m2": 0.3, "asymmetry": 0.0, "isotope": "63Cu", "quadrupole_coupling_size_MHz": 1.62, "highest_NQR_line_MHz": 0.81}, "Au": {"Vzz_1e21_V_per_m2": -7.06, "asymmetry": 0.0, "Vzz_axis": "along c", "isotope": "197Au", "quadrupole_coupling_size_MHz": 93.3, "highest_NQR_line_MHz": 46.7}}}, "structure": {"cell": {"a": 3.023, "c": 11.834}, "sites": [["Pd", "1a", 0, 0, 0], ["Pd", "2g", 0, 0, 0.2464], ["Cu", "2h", 0.5, 0.5, 0.1225], ["Cu", "2h", 0.5, 0.5, 0.368], ["Au", "1b", 0, 0, 0.5]], "relaxed_in": "r²SCAN", "starting_structure": "a calculated one from the Alexandria database"}, "ground_state": {"method": "r²SCAN", "program": "our DFT code", "energy_above_hull_meV_per_atom": 14, "magnetic_order": "none"}, "notes_on_the_results": {"notes": ["In 10²¹ V/m², Vzz comes out as −0.23 (asymmetry 0.00) at Pd1. That isn't given as a value, since it changes much with the k-points.", "By Löwdin's projections in our DFT code, Au's d orbitals hold 9.76 electrons, and dxy + dx²−y² − (dxz + dyz)/2 − dz² is 0.00, with z along the axis of Vzz. These counts move charge from anions to cations, so they compare only between sites with like neighbours, and to about 0.03 electron. A positive imbalance makes Vzz more positive, but uneven p orbitals, which aren't counted, often outweigh it.", "The gradient at Pd2 is what is left of large parts that cancel. In our repeats of gradients over 0.3 × 10²¹ V/m² that passed our other checks, our DFT code's and VASP's sizes differed by over a quarter at 3 of 36 sites of Pd.", "The gradient at Au is less sure than the known error says. Those of linear gold(I) were 11 to 38% too small, and those of square-planar gold(III) up to 1.9 mm/s off, most of all where the measured one is near zero.", "At Pd2, Cu1 and Cu2, a coarser mesh of k-points may change the gradient by up to a quarter, or by 0.04 × 10²¹ V/m² where it is small."]}, "run_times": {"this_property": ["Our DFT code, r²SCAN single point with electric field gradients (8 atoms, 3,610 k-points): 49 s on 4 vCPUs (Intel Xeon).", "Our DFT code, r²SCAN single point with electric field gradients on a coarser k-mesh as a check (8 atoms, 1,734 k-points): 39 s on 4 vCPUs (Intel Xeon).", "Our DFT code, r²SCAN single point (8 atoms, 768 k-points): 28 s on 4 vCPUs (AMD EPYC).", "Together these used 7.7 vCPU-minutes."]}}